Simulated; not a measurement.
{"formula": "Ca(PF6)2", "space_group": "P-4m2", "property": "relaxed structure and formation energy", "method": {"name": "r²SCAN+rVV10", "program": "dft", "known_error": "On layered crystals in our tests, it missed measured formation enthalpies by 0.08 eV per atom and volumes by 1.9% on average; but in 131 F-rich crystals, r²SCAN+rVV10, mostly without a U, made every volume smaller than the measured one, by 6% on average. Its competing phases and elements may have used one too. Put on one zero, their energies agreed within 0.13 meV per atom in nine of ten, but about one magnetic run in fifty ended in another state."}, "notes": ["A learned potential took the relaxation's first steps, and DFT finished it. No distortion of lower symmetry was looked for, except any that an order of spins or orbitals brings, so the crystal may be unstable against one.", "The hull is built from a list of measured and predicted phases of these elements, in the same method. Most of those were relaxed by a learned potential and then loosely by DFT, which in a few left the potential's cell as it was.", "A label such as F1 counts that element's sites, in the structure's order.", "The formation energy is relative to fcc Ca, black P (measured enthalpies usually start from red P or else from white P, which lies higher) and F₂ molecules.", "Our list of phases has no other structure of this formula, so none was compared.", "The gap of a halide in r²SCAN+rVV10 is typically 25 to 35% too narrow, by our tests."], "structure": {"cell": {"a": 5.118, "c": 7.268}, "sites": [["Ca", "1a", 0, 0, 0], ["P", "2g", 0, 0.5, 0.2537], ["F", "2g", 0, 0.5, 0.0209], ["F", "2g", 0, 0.5, 0.4674], ["F", "8l", 0.2203, 0.2743, 0.2398]], "relaxed_in": "r²SCAN+rVV10", "before_relaxation": {"source": "a calculated one, made by putting other elements into a structure from the Materials Project or the Crystallography Open Database and relaxing it with the learned potential PET-OMat", "space_group": "P-4m2", "cell": {"a": 5.276, "c": 7.445}, "sites": [["Ca", "1a", 0, 0, 0], ["P", "2g", 0, 0.5, 0.2501], ["F", "2g", 0, 0.5, 0.0204], ["F", "2g", 0, 0.5, 0.4617], ["F", "8l", 0.2167, 0.2775, 0.2368]]}}, "values": {"formation_energy_eV_per_atom": -3.117, "energy_above_hull_meV_per_atom": 21, "cohesive_energy_eV_per_atom": 4.45, "band_gap_eV": 8.76, "gap_is_direct": false, "least_direct_gap_eV": 8.79, "density_g_per_cm3": 2.88, "volume_Å3_per_atom": 12.69, "magnetic_order": "none", "dimensions_of_bonding": 2, "is_polar": false, "nearest_neighbours_Å": {"P–F": 1.55, "Ca–F": 2.51}, "neighbours": {"Ca": "12 F (8 at 2.51 and 4 at 2.56 Å) [CaF₁₂ cuboctahedron]", "P": "6 F (1 at 1.55, 4 at 1.62 and 1 at 1.69 Å)", "F1": "1 P at 1.69 Å and 2 Ca at 2.56 Å", "F2": "1 P at 1.55 Å", "F3": "1 P at 1.62 Å and 1 Ca at 2.51 Å"}, "lowest_mixture_of_other_formulas": [{"formula": "Ca(PF6)F", "space_group": "P-1", "share_of_atoms": 0.6, "formation_energy_eV_per_atom": -3.345, "structure_is_by_analogy": true}, {"formula": "PF5", "space_group": "P6_3/mmc", "share_of_atoms": 0.4, "formation_energy_eV_per_atom": -2.827, "structure_is_from": "the Materials Project"}], "energy_above_that_mixture_meV_per_atom": 21}, "notes_on_the_results": {"notes": ["Through its 12 F, Ca shares faces with 4 P, and corners with 4 Ca. Through its 6 F, P shares faces with 2 Ca.", "The strongest bonds, judged by their lengths, form layers, and the shortest contact between those is F–F at 2.92 Å.", "No moments survive from a start with parallel spins.", "The band gap is indirect, from M to Γ. The least direct gap lies at Γ."]}, "run_times": {"relaxation_and_ground_state": ["r²SCAN+rVV10 single point (15 atoms, 64 k-points, spin-polarised): 19 s on 4 vCPUs (AMD EPYC).", "r²SCAN+rVV10 relaxation (15 atoms, 64 k-points, 9 steps): 25 s on 4 vCPUs (AMD EPYC).", "r²SCAN+rVV10 relaxation (15 atoms, 192 k-points, 2 steps): 9 s on 16 vCPUs (AMD EPYC).", "r²SCAN+rVV10 single point with band energies, 2 runs (15 atoms, 64 k-points): 5 s (bands at 6 k-points) and 15 s (bands at 39 k-points) on 4 vCPUs (AMD EPYC).", "Together these used 6.7 vCPU-minutes."]}}